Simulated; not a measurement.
{"formula": "Fe3Cr2Si3O12", "space_group": "Cc", "property": "effective masses", "method": {"name": "r²SCAN+U without spin–orbit coupling or phonons, as the bare bands' conductivity masses, averaged over each edge's carriers at 300 K", "program": "The DFT code and BoltzTraP2 26.3.1"}, "notes": ["A carrier's mass is the harmonic mean over directions.", "The distance to the next band is the least at one k-point, among the states within 0.1 eV of the edge.", "A density-of-states mass is that of one band with both spins which would hold as many carriers.", "The moments are held in their order, which a real crystal may have lost at 300 K. Another order, even of nearly the same energy, can halve or double a heavy mass.", "Values are capped at 50 mₑ. A heavier mass is only rough, and the interpolation's noise can make it far too light.", "These masses can depend strongly on the U, and with the same U two codes differed by a quarter in one of our tests. Real carriers in such a crystal may hop as small polarons, which are left out.", "Coordinates of k are in the reciprocal axes of the conventional cell.", "The remaining notes are on the crystal's structure and ground state.", "In our tests on oxides, the gap in r²SCAN with a U missed measured ones by 0.5 eV on average, and was about as often too wide as too narrow.", "r²SCAN+U can choose the wrong magnetic order, or give one to a crystal that really has none.", "With a U, an order of the d orbitals can distort a crystal far more than it really does."], "caution": "Some of these results are doubtful; see the notes after them.", "structure": {"cell": {"a": 11.693, "b": 16.554, "c": 10.102, "beta": 125.17}, "sites": [["Fe", "4a", 0, 0.063, 0], ["Fe", "4a", 0.1218, 0.4369, 0.248], ["Fe", "4a", 0.249, 0.1863, 0.0014], ["Fe", "4a", 0.3098, 0.1266, 0.3713], ["Fe", "4a", 0.3114, 0.3739, 0.8751], ["Fe", "4a", 0.3697, 0.1871, 0.7485], ["Cr", "4a", 0.0602, 0.2505, 0.1235], ["Cr", "4a", 0.0608, 0.25, 0.6242], ["Cr", "4a", 0.3117, 0.0005, 0.6241], ["Cr", "4a", 0.3116, 0.4997, 0.6244], ["Si", "4a", 0.0004, 0.4369, 0.4997], ["Si", "4a", 0.0611, 0.3762, 0.8747], ["Si", "4a", 0.062, 0.1242, 0.3754], ["Si", "4a", 0.1227, 0.0633, 0.7479], ["Si", "4a", 0.2504, 0.3124, 0.4995], ["Si", "4a", 0.3719, 0.3131, 0.2473], ["O", "4a", 0.015, 0.1884, 0.9319], ["O", "4a", 0.0439, 0.3545, 0.0204], ["O", "4a", 0.0807, 0.1467, 0.2309], ["O", "4a", 0.1061, 0.3116, 0.316], ["O", "4a", 0.1302, 0.3036, 0.8324], ["O", "4a", 0.166, 0.0614, 0.9335], ["O", "4a", 0.1658, 0.4531, 0.6426], ["O", "4a", 0.1691, 0.4504, 0.9139], ["O", "4a", 0.1743, 0.155, 0.7455], ["O", "4a", 0.1958, 0.0079, 0.2079], ["O", "4a", 0.2252, 0.1049, 0.5223], ["O", "4a", 0.2263, 0.2919, 0.6404], ["O", "4a", 0.2592, 0.2416, 0.2075], ["O", "4a", 0.3088, 0.4034, 0.5072], ["O", "4a", 0.3148, 0.4042, 0.2419], ["O", "4a", 0.3604, 0.2404, 0.5338], ["O", "4a", 0.3962, 0.2935, 0.1064], ["O", "4a", 0.3975, 0.1036, 0.2294], ["O", "4a", 0.4263, 0.0081, 0.5383], ["O", "4a", 0.448, 0.1546, 0.002], ["O", "4a", 0.4548, 0.4505, 0.8352], ["O", "4a", 0.4573, 0.4537, 0.1062], ["O", "4a", 0.4594, 0.0608, 0.8151], ["O", "4a", 0.491, 0.3037, 0.9163]], "relaxed_in": "r²SCAN+U (U = 2.5 eV on Fe and 1 eV on Cr)", "starting_structure": "a calculated one from the Materials Project"}, "values": {"electron_mass_mₑ": "over 50", "electron_masses_by_direction_mₑ": {"at 13° from the normal to the ab plane": "over 50", "along b": "over 50", "at 13° from a": "over 50"}, "electron_density_of_states_mass_mₑ": 18, "effective_density_of_conduction_states_at_300_K_per_cm3": 1.9e+21, "conduction_bottom_at": "near k = (0, 0.57, 0)", "distance_to_the_next_conduction_band_of_its_spin_eV": 0.0, "distance_to_the_conduction_bottom_of_the_other_spin_eV": 0.15, "hole_mass_mₑ": "over 50", "hole_masses_by_direction_mₑ": {"at 14° from c": "over 50", "at 14° from the normal to the bc plane": "over 50", "along b": "over 50"}, "hole_density_of_states_mass_mₑ": 22, "effective_density_of_valence_states_at_300_K_per_cm3": 2.6e+21, "valence_top_at": "near k = (0.52, 0, −0.29)", "distance_to_the_next_valence_band_of_its_spin_eV": 0.0, "distance_to_the_valence_top_of_the_other_spin_eV": 0.22}, "ground_state": {"method": "r²SCAN+U", "program": "dft", "energy_above_hull_meV_per_atom": 34, "magnetic_order": "ferromagnetic", "kind_of_order_is_decided_in_this_method": false}, "notes_on_the_results": {"notes": ["The conduction band comes within 0.02 eV of its bottom at a point near k = (0.33, 0, −0.42) too.", "Electrons, whose edge lies at a point near k = (0, 0.57, 0): 55 mₑ at 13° from the normal to the ab plane, 76 along b and 80 at 13° from a, with a harmonic mean of 68. Their band comes within 0.02 eV of that edge at a point near k = (0.33, 0, −0.42), where the gap counts as direct. Their density-of-states mass, that of one band with both spins which would hold as many carriers as all their valleys do, is 17.9 mₑ. At the edge's own wavevector, the next band of its spin lies 0.02 eV higher. Among the states within 0.1 eV of the edge, that vertical distance falls to zero. The other spin's edge lies about 0.15 eV higher.", "The valence band comes within 0.02 eV of its top at a point near k = (0.33, 0, −0.42) too.", "Holes, whose edge lies at a point near k = (0.52, 0, −0.29): 120 mₑ at 14° from c, 140 at 14° from the normal to the bc plane and 160 along b, with a harmonic mean of 140. Their band comes within 0.02 eV of that edge at a point near k = (0.33, 0, −0.42), where the gap counts as direct. Their density-of-states mass, that of one band with both spins which would hold as many carriers as all their valleys do, is 22.1 mₑ. At the edge's own wavevector, the next band of its spin lies 0.03 eV lower. Among the states within 0.1 eV of the edge, that vertical distance falls to zero. The other spin's edge lies about 0.22 eV lower.", "HSE06 puts the conduction bottom near k = (0, 0.5, 0), so the electrons' masses may differ from these.", "HSE06 puts the valence top near k = (0, 0.5, 0), so the holes' masses may differ from these.", "The remaining notes are on the crystal's structure and ground state.", "The crystal's structure is within 0.1 Å of space group Ia-3d.", "The crystal's relaxation began in space group Ia-3d with 80 atoms in the primitive cell, and didn't keep that symmetry.", "The magnetic order is undecided, since the lowest states are too close to rank with confidence."], "on_the_method": {"known_error": "We have no test on magnets or on bands as narrow as its electrons' and holes', whose masses depend strongly on the functional and the U, and whose real carriers often hop as small polarons."}}, "run_times": {"this_property": ["r²SCAN+U single point with band energies, 12 runs (80 atoms, 60 k-points, spin-polarised): from 2.2 min (bands at 2 k-points) to 8.9 min (bands at 80 k-points) on 16 vCPUs (AMD EPYC), summing to 85 min.", "BoltzTraP2, band interpolation and Boltzmann transport (80 atoms, 52 bands, 150 irreducible k-points): 9 s on 4 vCPUs (AMD EPYC).", "Together these used 23 vCPU-hours."]}}